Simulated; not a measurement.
{"formula": "InSiO3", "space_group": "P-31m", "property": "electronic permittivity and Born charges", "method": {"name": "HSE06 perturbation theory, with the ions held, on the structure from r²SCAN", "program": "dft", "known_error": "In our tests of HSE06 on 19 crystals without moments, the electronic permittivity was typically 2% from the measured one, and at worst 35% too low."}, "notes": ["The indices and the reflectance, at normal incidence, hold well below the gap and above the vibrations, and the polarisability is by Clausius and Mossotti's relation. A single permittivity is a mean over directions, and the single index and the reflectance follow from the mean electronic permittivity. The principal indices are listed lowest first, and the birefringence is their spread.", "Tensors have x along a and y in the plane of a and b, and a Born tensor is that of the atom at its site's listed position, with a row for each direction of the field.", "The structure's stability wasn't tested in HSE06.", "The remaining notes are on the crystal's structure and ground state.", "The gap in r²SCAN is typically 20 to 30% too narrow, by our tests."], "values": {"electronic_permittivity": 3.43, "refractive_index": 1.85, "principal_refractive_indices": [1.795, 1.795, 1.964], "birefringence": 0.169, "reflectance_below_the_gap": 0.089, "electronic_polarisability_Å3_per_formula_unit": 7.13, "electronic_permittivity_tensor": [[3.22, 0, 0], [0, 3.22, 0], [0, 0, 3.86]], "born_charges_e": [{"site": "In", "mean": 2.52, "tensor": [[2.37, 0, 0], [0, 2.37, 0], [0, 0, 2.82]]}, {"site": "Si", "mean": 3.87, "tensor": [[4.03, 0, 0], [0, 4.03, 0], [0, 0, 3.53]]}, {"site": "O", "mean": -2.13, "tensor": [[-2.16, 0, 0.81], [0, -2.1, 0], [0.69, 0, -2.12]]}]}, "structure": {"cell": {"a": 4.75, "c": 6.827}, "sites": [["In", "2e", 0, 0, 0.3007], ["Si", "2c", "1/3", "2/3", 0], ["O", "6k", 0.379, 0, 0.1437]], "relaxed_in": "r²SCAN", "starting_structure": "a calculated one from the Alexandria database"}, "ground_state": {"method": "r²SCAN", "program": "dft", "energy_above_hull_meV_per_atom": 74, "magnetic_order": "none"}, "notes_on_the_results": {"notes": ["The remaining notes are on the crystal's structure and ground state.", "The crystal's relaxation began in space group P-1 with 10 atoms in the primitive cell, and ended within 0.03 Å of the higher symmetry of space group P-31m."]}, "run_times": {"this_property": ["HSE06 single point (10 atoms, 18 k-points): 5 s on 16 vCPUs (AMD EPYC).", "HSE06 DFPT permittivity and Born charges with their ground state (10 atoms, 18 k-points, 144-point k-mesh for the field's response in a reduced basis, 600-point k-mesh for the sum of the electric susceptibility, 18-point k-mesh for the exact exchange in that response): 14 min on 16 vCPUs (AMD EPYC).", "Together these used 3.6 vCPU-hours."]}}